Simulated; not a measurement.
{"material": "amorphous Y₂O₃ on monolayer MoSe₂", "family": "amorphous insulators on monolayer channels", "design": {"channel": "MoSe2", "host": "Y", "guest": null, "share": 0.4, "nitrogen": 0}, "what": "one periodic stack of amorphous Y₂O₃ and monolayer MoSe₂, with two interfaces", "formula": "Mo12Y46H8O73Se24", "method": "A stack is periodic, with one perfect trigonal prismatic sheet of 12 formula units between the two faces of a film of the insulator. The film was melted and quenched alone by the learned potential PET-MAD, with every mass set to 25 u, and four hydrogens on each face, which extra anions balance (two H₂O in an oxide). Restraints kept it within 21 Å, the anions apart, and each hydrogen on an anion near its face. That potential, with D3's dispersion, laid the sheet on the film and set the stack's height. Then r²SCAN+rVV10 relaxed its atoms for up to about eight steps at Γ, and r²SCAN at one other k-point lined up the sheet and the film's middle by the potentials at their atoms. The insulator's edges are medians over 6 cells of the glass alone, which PET-MAD quenched and r²SCAN relaxed. They are from PBE0 with 1/ε∞ of exact exchange, in one snapshot of PET-MAD's zero-point and 300 K vibrations. The sheet is cut from the 2H crystal, as r²SCAN+rVV10 relaxes that. Its edges are the free sheet's in HSE06, each moved as spin–orbit coupling moves r²SCAN's. The code is our DFT code, but for the crystal, the spin–orbit shifts and the glass's ε∞, which are VASP's.", "check_against_measurements": {"summary": "This method failed its check, against 20 barriers for holes by photoemission on MoS₂ and WS₂ of one or more layers. A change of insulator was 1.31 eV off (root mean square), where 0.5 was allowed and predicting no change gives 1.28. The values were 1.0 eV off, and the worst, one each of TiO₂ and ZnO, 2.5 eV. Three changes of channel on silica were 0.95 eV off, against 0.57. Six conduction edges by internal photoemission were from 0.4 eV too low to 1.4 eV too high. These figures are from before hydrogen was tethered to the anions in the melt. The channel's gap, which the barrier for electrons subtracts, is unchecked, as are the density, the permittivity and the bonds.", "properties": {}}, "caveats": ["The barriers rest on the dipoles of the film's faces, which the potential and the assumed amount of hydrogen set, and the standard errors leave that out. The potential feels no long-range field, and nothing keeps a film unpolarised. So a stack's barriers are for the film's middle, between faces whose own can differ by 2 eV. An insulator that is grown on a sheet may meet it quite differently, and its screening of the sheet's gap isn't included.", "A stack has a gap if r²SCAN gives it over 0.3 eV at its one k-point. The others are averaged in, and the mean is unsound if they are the majority.", "By our own rule, a cell is partly crystallised if its cations' strongest Bragg peak is over half a perfect crystal's. Glassy ones have 0.15 to 0.4 of it, and some lie between.", "The hybrid's gaps of these glasses can miss those of real films by about 2 eV either way. Silica's is 9.9 eV against a measured 8.9 (Afanas'ev and Stesmans, 2000).", "The quick quench leaves defects in some films, such as molecules of water, or silicon with under four anions."], "this_stack": {"electron_barrier_ev": 2.967, "hole_barrier_ev": 0.697, "r2scan_gap_at_one_k_point_ev": 1.27}, "mean_of_all_stacks": {"electron_barrier_ev": 2.875, "hole_barrier_ev": 0.791, "percent_with_a_gap": 100.0}, "partly_crystallised": false, "strongest_bragg_peak_of_the_cations": 0.311, "closest_pair_across_without_hydrogen": {"atoms": "Se–O", "angstrom": 3.17}, "hydrogens_on_no_anion": 0, "oxygens_with_two_or_more_hydrogens": 0, "quench_ps": 13.8, "structure_from_learned_potential": {"lattice_angstrom": [[11.46, 0.0, 0.0], [-5.73, 9.924, 0.0], [0.0, 0.0, 25.073]], "sites_fractional": [["Mo", 0.1612, 0.6601, 0.0641], ["Se", 0.8264, 0.32, 0.9995], ["Se", 0.8254, 0.3264, 0.1302], ["Mo", 0.3269, 0.9913, 0.065], ["Se", 0.9949, 0.6593, 0.9978], ["Se", 0.9922, 0.658, 0.1285], ["Mo", 0.1602, 0.1567, 0.0648], ["Se", 0.8268, 0.8264, 0.9983], ["Se", 0.8258, 0.8215, 0.1304], ["Mo", 0.3274, 0.4912, 0.0636], ["Se", 0.9908, 0.1554, 0.0011], ["Se", 0.9938, 0.159, 0.1312], ["Mo", 0.4933, 0.8249, 0.0651], ["Se", 0.1588, 0.4903, 0.9983], ["Se", 0.1613, 0.4932, 0.1295], ["Mo", 0.4947, 0.3242, 0.0635], ["Se", 0.1608, 0.9919, 0.9984], ["Se", 0.1593, 0.9905, 0.1308], ["Mo", 0.6601, 0.6573, 0.0635], ["Se", 0.3254, 0.3233, 0.9978], ["Se", 0.3295, 0.3246, 0.1288], ["Mo", 0.8249, 0.9894, 0.0662], ["Se", 0.4933, 0.6591, 0.9981], ["Se", 0.4932, 0.6568, 0.1292], ["Mo", 0.6586, 0.1563, 0.0654], ["Se", 0.3282, 0.8258, 0.9985], ["Se", 0.3264, 0.8249, 0.1312], ["Mo", 0.826, 0.4909, 0.0631], ["Se", 0.4937, 0.1561, 0.9984], ["Se", 0.4931, 0.1589, 0.131], ["Mo", 0.9936, 0.8257, 0.064], ["Se", 0.6597, 0.491, 0.9968], ["Se", 0.6605, 0.491, 0.1294], ["Mo", 0.9927, 0.3244, 0.0654], ["Se", 0.6603, 0.9902, 0.9995], ["Se", 0.6593, 0.9909, 0.1322], ["O", 0.4361, 0.6353, 0.3539], ["Y", 0.5499, 0.652, 0.7542], ["O", 0.0962, 0.1987, 0.4533], ["O", 0.1996, 0.5076, 0.6915], ["O", 0.0197, 0.6118, 0.2556], ["O", 0.5908, 0.0488, 0.7318], ["O", 0.6822, 0.1582, 0.6252], ["O", 0.7181, 0.6021, 0.7785], ["O", 0.8344, 0.4679, 0.3965], ["O", 0.5605, 0.837, 0.5858], ["Y", 0.6235, 0.4705, 0.6571], ["Y", 0.6452, 0.0448, 0.3803], ["Y", 0.6731, 0.4357, 0.8326], ["O", 0.0752, 0.4489, 0.3377], ["Y", 0.3481, 0.924, 0.4313], ["O", 0.0949, 0.4092, 0.8041], ["O", 0.5458, 0.1121, 0.5186], ["O", 0.3448, 0.2744, 0.3336], ["O", 0.2791, 0.0525, 0.6923], ["Y", 0.3389, 0.7482, 0.5787], ["O", 0.5537, 0.6519, 0.2568], ["O", 0.9862, 0.6873, 0.494], ["O", 0.3906, 0.8998, 0.6432], ["Y", 0.2989, 0.4358, 0.6308], ["Y", 0.1314, 0.8668, 0.5382], ["O", 0.5062, 0.1416, 0.3938], ["O", 0.2032, 0.2249, 0.77], ["Y", 0.7105, 0.3019, 0.5521], ["Y", 0.6125, 0.3657, 0.4089], ["O", 0.2418, 0.0227, 0.4703], ["Y", 0.917, 0.9962, 0.4842], ["O", 0.1187, 0.2345, 0.6438], ["O", 0.0552, 0.2472, 0.8837], ["Y", 0.9095, 0.6839, 0.7353], ["O", 0.6113, 0.0397, 0.2761], ["Y", 0.1614, 0.8223, 0.306], ["O", 0.8306, 0.4381, 0.8873], ["O", 0.8783, 0.1602, 0.7695], ["O", 0.6467, 0.4046, 0.495], ["O", 0.6793, 0.1076, 0.8662], ["O", 0.8336, 0.0239, 0.6606], ["O", 0.9857, 0.9281, 0.5706], ["Y", 0.2708, 0.4166, 0.4899], ["O", 0.269, 0.6862, 0.286], ["Y", 0.2379, 0.6133, 0.3781], ["O", 0.7081, 0.8003, 0.5034], ["O", 0.6249, 0.361, 0.3104], ["Y", 0.1278, 0.4861, 0.2543], ["O", 0.6643, 0.8539, 0.7941], ["Y", 0.4789, 0.1265, 0.3022], ["O", 0.335, 0.7635, 0.8449], ["O", 0.3678, 0.0026, 0.7908], ["Y", 0.406, 0.2122, 0.5224], ["O", 0.1295, 0.995, 0.344], ["O", 0.6867, 0.6226, 0.594], ["O", 0.2871, 0.0319, 0.2607], ["O", 0.5497, 0.275, 0.7059], ["Y", 0.0737, 0.2952, 0.7303], ["Y", 0.0693, 0.5612, 0.5158], ["O", 0.1269, 0.4702, 0.448], ["O", 0.1242, 0.701, 0.5944], ["O", 0.632, 0.5656, 0.39], ["Y", 0.2302, 0.1529, 0.4062], ["O", 0.8062, 0.2302, 0.3452], ["O", 0.5217, 0.883, 0.439], ["Y", 0.3768, 0.1856, 0.7639], ["Y", 0.834, 0.9546, 0.7419], ["O", 0.6732, 0.7815, 0.687], ["Y", 0.8464, 0.4303, 0.312], ["O", 0.8291, 0.0546, 0.5489], ["Y", 0.5908, 0.5573, 0.5193], ["O", 0.2438, 0.3689, 0.2475], ["Y", 0.5316, 0.9405, 0.8086], ["O", 0.8012, 0.0894, 0.4424], ["O", 0.9156, 0.332, 0.2452], ["O", 0.7777, 0.3579, 0.7904], ["O", 0.8761, 0.852, 0.4183], ["O", 0.6901, 0.892, 0.3424], ["O", 0.2322, 0.5268, 0.5648], ["O", 0.9764, 0.8875, 0.7097], ["O", 0.8385, 0.5292, 0.6767], ["O", 0.4533, 0.3251, 0.8341], ["Y", 0.1819, 0.1468, 0.2782], ["Y", 0.8905, 0.2833, 0.8406], ["Y", 0.2899, 0.8771, 0.7219], ["O", 0.3846, 0.3924, 0.5564], ["Y", 0.9025, 0.9061, 0.3351], ["Y", 0.2411, 0.6092, 0.7785], ["Y", 0.9283, 0.6836, 0.4107], ["O", 0.9376, 0.7363, 0.3249], ["O", 0.4215, 0.7772, 0.7372], ["Y", 0.7645, 0.8373, 0.5986], ["O", 0.9458, 0.0055, 0.2473], ["Y", 0.4914, 0.8058, 0.2919], ["O", 0.4027, 0.9119, 0.3437], ["Y", 0.1098, 0.0376, 0.6446], ["Y", 0.5849, 0.9159, 0.6705], ["O", 0.2779, 0.7943, 0.5055], ["Y", 0.7366, 0.2541, 0.7161], ["Y", 0.6087, 0.7409, 0.4176], ["O", 0.4595, 0.49, 0.6874], ["O", 0.5551, 0.312, 0.5956], ["O", 0.1016, 0.6827, 0.7331], ["Y", 0.6297, 0.9715, 0.5139], ["Y", 0.2625, 0.3481, 0.8394], ["Y", 0.4586, 0.1192, 0.6381], ["O", 0.3766, 0.5411, 0.806], ["O", 0.9286, 0.3968, 0.5679], ["O", 0.0052, 0.149, 0.3329], ["Y", 0.9061, 0.2016, 0.6115], ["O", 0.1547, 0.7492, 0.391], ["O", 0.4481, 0.596, 0.4718], ["O", 0.3912, 0.317, 0.4512], ["Y", 0.8366, 0.1352, 0.2732], ["Y", 0.4978, 0.4902, 0.3199], ["O", 0.2752, 0.0656, 0.5849], ["O", 0.9338, 0.331, 0.68], ["Y", 0.0348, 0.5401, 0.6552], ["Y", 0.9815, 0.2713, 0.3976], ["H", 0.5845, 0.6518, 0.2211], ["H", 0.9669, 0.6193, 0.2275], ["H", 0.9219, 0.9508, 0.2155], ["H", 0.2929, 0.3884, 0.2143], ["H", 0.6407, 0.1284, 0.8963], ["H", 0.2927, 0.7836, 0.8737], ["H", 0.0269, 0.1716, 0.9072], ["H", 0.8549, 0.4713, 0.9231]]}, "structure_after_r2scan": {"lattice_angstrom": [[11.46, 0.0, 0.0], [-5.73, 9.924, 0.0], [0.0, 0.0, 25.073]], "sites_fractional": [["Mo", 0.0992, 0.6085, 0.0657], ["Se", 0.7628, 0.2723, 0.9989], ["Se", 0.7636, 0.2729, 0.132], ["Mo", 0.2647, 0.9405, 0.0657], ["Se", 0.932, 0.6087, 0.0003], ["Se", 0.9301, 0.6067, 0.1312], ["Mo", 0.0971, 0.1065, 0.0648], ["Se", 0.7643, 0.7737, 0.9988], ["Se", 0.7635, 0.7733, 0.1317], ["Mo", 0.2642, 0.4393, 0.0641], ["Se", 0.9288, 0.1063, 0.9991], ["Se", 0.9295, 0.1085, 0.1305], ["Mo", 0.4303, 0.7731, 0.065], ["Se", 0.0973, 0.4417, 0.9984], ["Se", 0.0989, 0.4404, 0.1305], ["Mo", 0.4318, 0.2728, 0.0648], ["Se", 0.0979, 0.9401, 0.999], ["Se", 0.0982, 0.9411, 0.1319], ["Mo", 0.5975, 0.6062, 0.0649], ["Se", 0.265, 0.2724, 0.9983], ["Se", 0.2645, 0.2722, 0.1306], ["Mo", 0.7626, 0.9392, 0.0652], ["Se", 0.4312, 0.6069, 0.9982], ["Se", 0.4294, 0.6053, 0.1307], ["Mo", 0.5976, 0.106, 0.0653], ["Se", 0.2644, 0.7743, 0.9989], ["Se", 0.2653, 0.7745, 0.1323], ["Mo", 0.7635, 0.4389, 0.0653], ["Se", 0.4312, 0.1057, 0.9987], ["Se", 0.4321, 0.1073, 0.1319], ["Mo", 0.9309, 0.775, 0.0656], ["Se", 0.5984, 0.4399, 0.9984], ["Se", 0.5972, 0.4395, 0.1316], ["Mo", 0.93, 0.2747, 0.0649], ["Se", 0.5968, 0.9392, 0.9986], ["Se", 0.5965, 0.9389, 0.1319], ["O", 0.4542, 0.6537, 0.3529], ["Y", 0.5718, 0.6571, 0.7555], ["O", 0.1105, 0.2147, 0.4549], ["O", 0.219, 0.5252, 0.6901], ["O", 0.0398, 0.629, 0.2549], ["O", 0.6683, 0.0575, 0.7366], ["O", 0.6909, 0.1594, 0.627], ["O", 0.7324, 0.6033, 0.7805], ["O", 0.8515, 0.4841, 0.3955], ["O", 0.5667, 0.844, 0.5863], ["Y", 0.6403, 0.4791, 0.6536], ["Y", 0.664, 0.0632, 0.3817], ["Y", 0.6918, 0.4373, 0.8332], ["O", 0.0937, 0.4646, 0.338], ["Y", 0.3643, 0.9412, 0.4311], ["O", 0.1182, 0.424, 0.8039], ["O", 0.5502, 0.1143, 0.5187], ["O", 0.3685, 0.2877, 0.3335], ["O", 0.2855, 0.0697, 0.6919], ["Y", 0.3459, 0.7601, 0.5795], ["O", 0.5669, 0.6678, 0.2543], ["O", 0.0026, 0.7009, 0.4924], ["O", 0.3944, 0.9134, 0.6449], ["Y", 0.3208, 0.4544, 0.6299], ["Y", 0.1442, 0.8814, 0.5375], ["O", 0.5285, 0.1583, 0.3943], ["O", 0.2305, 0.2496, 0.7708], ["Y", 0.721, 0.3015, 0.5506], ["Y", 0.6279, 0.381, 0.4077], ["O", 0.2559, 0.0376, 0.4687], ["Y", 0.9294, 0.0099, 0.4855], ["O", 0.1442, 0.2576, 0.6415], ["O", 0.087, 0.2743, 0.8911], ["Y", 0.9215, 0.6895, 0.7367], ["O", 0.6302, 0.058, 0.2742], ["Y", 0.1843, 0.8409, 0.305], ["O", 0.8448, 0.4336, 0.8899], ["O", 0.926, 0.167, 0.7767], ["O", 0.6594, 0.4101, 0.4942], ["O", 0.7036, 0.1111, 0.8668], ["O", 0.8945, 0.0377, 0.6575], ["O", 0.9948, 0.9391, 0.5676], ["Y", 0.2875, 0.4325, 0.4903], ["O", 0.2875, 0.7033, 0.2858], ["Y", 0.2563, 0.6293, 0.3791], ["O", 0.7203, 0.8159, 0.502], ["O", 0.6446, 0.3756, 0.3094], ["Y", 0.1462, 0.5026, 0.2556], ["O", 0.6768, 0.8499, 0.7981], ["Y", 0.496, 0.1442, 0.3022], ["O", 0.3358, 0.7862, 0.8412], ["O", 0.4094, 0.0319, 0.7833], ["Y", 0.42, 0.2254, 0.5203], ["O", 0.153, 0.012, 0.3428], ["O", 0.7009, 0.6358, 0.5931], ["O", 0.306, 0.0522, 0.2574], ["O", 0.5641, 0.2812, 0.7027], ["Y", 0.0977, 0.3082, 0.7296], ["Y", 0.0802, 0.5719, 0.5161], ["O", 0.1441, 0.4864, 0.4478], ["O", 0.132, 0.7103, 0.5936], ["O", 0.6469, 0.5805, 0.3885], ["Y", 0.2414, 0.1678, 0.4063], ["O", 0.8266, 0.2461, 0.3451], ["O", 0.535, 0.8947, 0.4363], ["Y", 0.3972, 0.2088, 0.7607], ["Y", 0.8405, 0.9666, 0.7426], ["O", 0.6811, 0.7999, 0.6865], ["Y", 0.8642, 0.4439, 0.3119], ["O", 0.8341, 0.0652, 0.5498], ["Y", 0.6085, 0.5698, 0.5174], ["O", 0.2756, 0.3978, 0.251], ["Y", 0.5523, 0.9469, 0.8075], ["O", 0.817, 0.1066, 0.4431], ["O", 0.935, 0.3444, 0.2442], ["O", 0.7938, 0.3579, 0.7905], ["O", 0.8969, 0.8691, 0.4185], ["O", 0.7126, 0.914, 0.341], ["O", 0.2462, 0.5411, 0.5638], ["O", 0.9889, 0.892, 0.7146], ["O", 0.8498, 0.5338, 0.6775], ["O", 0.4736, 0.3415, 0.8337], ["Y", 0.2041, 0.1661, 0.2787], ["Y", 0.9149, 0.2896, 0.84], ["Y", 0.291, 0.8919, 0.7223], ["O", 0.4068, 0.4116, 0.5555], ["Y", 0.9247, 0.9248, 0.3359], ["Y", 0.2577, 0.6249, 0.776], ["Y", 0.9494, 0.7007, 0.4094], ["O", 0.9574, 0.7549, 0.3231], ["O", 0.4336, 0.8028, 0.7361], ["Y", 0.7753, 0.8498, 0.5987], ["O", 0.9685, 0.0253, 0.2479], ["Y", 0.5091, 0.8252, 0.2923], ["O", 0.4169, 0.9324, 0.3412], ["Y", 0.1071, 0.0475, 0.6451], ["Y", 0.5845, 0.9229, 0.6708], ["O", 0.2934, 0.81, 0.5055], ["Y", 0.7476, 0.2637, 0.7134], ["Y", 0.6257, 0.7561, 0.4164], ["O", 0.4782, 0.4958, 0.6884], ["O", 0.5708, 0.3208, 0.5932], ["O", 0.1123, 0.6895, 0.7334], ["Y", 0.6356, 0.9741, 0.5139], ["Y", 0.2849, 0.3706, 0.8396], ["Y", 0.4586, 0.1283, 0.635], ["O", 0.3979, 0.5655, 0.8069], ["O", 0.9403, 0.4055, 0.5691], ["O", 0.0308, 0.1673, 0.335], ["Y", 0.9243, 0.2121, 0.6121], ["O", 0.1735, 0.7653, 0.39], ["O", 0.4658, 0.6085, 0.4697], ["O", 0.4056, 0.3318, 0.4497], ["Y", 0.8537, 0.1483, 0.2749], ["Y", 0.5117, 0.506, 0.3193], ["O", 0.2826, 0.0802, 0.5828], ["O", 0.9481, 0.3372, 0.6818], ["Y", 0.0459, 0.5469, 0.6547], ["Y", 0.9994, 0.2879, 0.3992], ["H", 0.6284, 0.6863, 0.2251], ["H", 0.9758, 0.6435, 0.2355], ["H", 0.9466, 0.9679, 0.217], ["H", 0.3395, 0.4378, 0.2221], ["H", 0.6674, 0.1397, 0.8954], ["H", 0.2956, 0.8358, 0.8554], ["H", 0.0563, 0.1901, 0.9094], ["H", 0.8895, 0.4879, 0.9205]]}, "definitions": "The barrier for holes is the channel's valence edge less the insulator's, and that for electrons is the insulator's conduction edge less the channel's. By our own rule, the glass's valence edge passes over one filled level for every 20 anions, which in oxides usually puts it 0.2 to 0.7 eV under the highest, and with nitrogen can put it further. Its conduction edge passes over up to as many empty levels that are spread over fewer than ten atoms.", "run_times": ["r²SCAN and HSE06 on the channel in our DFT code, 2 runs (3 to 12 atoms): 10 to 58 s each on 16 vCPUs (AMD EPYC).", "melt, quench and vibrations of the glass with PET-MAD, 6 runs (100 atoms): 794 to 1,457 s each on 4 vCPUs (AMD EPYC, Intel Xeon).", "r²SCAN relaxation of the glass in our DFT code, 6 runs (100 atoms): 71 to 793 s each on 16 vCPUs (AMD EPYC, Intel Xeon).", "levels of the glass in our DFT code, once with HSE06 and twice with dielectric-dependent PBE0, 6 runs (100 atoms): 268 to 374 s each on 16 vCPUs (AMD EPYC, Intel Xeon).", "melt and quench of the film with PET-MAD, 16 runs (127 atoms): 957 to 2,877 s each on 4 vCPUs (AMD EPYC, Intel Xeon).", "relaxation of the sheet on the film with PET-MAD and D3, 16 runs (163 atoms): 253 to 617 s each on 4 vCPUs (AMD EPYC, Intel Xeon).", "r²SCAN+rVV10 relaxation of the stack in our DFT code, 16 runs (163 atoms): 69 to 204 s each on 16 vCPUs (AMD EPYC, Intel Xeon)."]}